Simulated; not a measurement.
{"formula": "Sr7CaCo4Fe4O24", "space_group": "R3m", "property": "magnetic ground state among collinear orders", "method": {"name": "r²SCAN+U (U = 2.3 eV on Co and 2.5 eV on Fe)", "program": "dft", "known_error": "On oxides and halides with a U in our tests, it told rightly whether a magnet has a net moment or is an antiferromagnet in 158 of 184, missed measured ordered moments by 0.3 μB on average, and gave an order to 10 of 11 that really have none. Its competing phases and elements may have used any of our builds. Put on one zero, their energies agreed within 0.13 meV per atom in nine of ten, but about one magnetic run in fifty ended in another state."}, "notes": ["The moments are spins alone, and a site's is that within a sphere whose radius is about 0.4 of its atom's shortest bond.", "A label such as Co1 counts that element's sites, in the structure's order.", "The polarisation is averaged over about 0.1 eV."], "caution": "Some of these results are doubtful; see the notes after them.", "values": {"magnetic_order": "ferromagnetic", "kind_of_order_is_decided_in_this_method": false, "net_moment_μB_per_formula_unit": 28.01, "magnetisation_T": 0.73, "site_moments_μB": {"Co1": 2.41, "Co2": 2.61, "Fe1": 3.5, "Fe2": 3.4, "O1": 0.07, "O2": 0.07, "O3": 0.08, "O4": 0.07, "O5": 0.09, "O6": 0.09}, "spin_polarisation_at_fermi_level_percent": 73, "whole_band_gap_of_the_insulating_spin_eV": 0.29, "list_of_orders": [{"order": "parallel spins", "energy_meV_per_magnetic_atom": 0}, {"order": "spins opposed in none of the Fe1–Fe2 pairs at 3.82 Å, none of the Co2–Fe2 pairs at 3.82 Å, none of the Co1–Co2 pairs at 3.82 Å and 1/3 at 3.84 Å", "energy_meV_per_magnetic_atom": 15.1}, {"order": "spins opposed in 1/3 of the Fe1–Fe2 pairs at 3.82 Å, 1/3 of the Co2–Fe2 pairs at 3.82 Å, 1/3 of the Co1–Co2 pairs at 3.82 Å and none at 3.84 Å", "energy_meV_per_magnetic_atom": 17.2}, {"order": "Co opposed to Fe (spins opposed in none of the Fe1–Fe2 pairs at 3.82 Å, all of the Co2–Fe2 pairs at 3.82 Å, none of the Co1–Co2 pairs at 3.82 Å and none at 3.84 Å)", "energy_meV_per_magnetic_atom": 111}, {"order": "spins opposed in all of the Fe1–Fe2 pairs at 3.82 Å, all of the Co2–Fe2 pairs at 3.82 Å, all of the Co1–Co2 pairs at 3.82 Å and all at 3.84 Å", "energy_meV_per_magnetic_atom": 303}]}, "structure": {"cell": {"a": 10.824, "c": 13.272}, "sites": [["Sr", "3a", 0, 0, 0], ["Sr", "9b", 0.1679, 0.8321, 0.3357], ["Sr", "9b", 0.1653, 0.8347, 0.8345], ["Ca", "3a", 0, 0, 0.5067], ["Co", "3a", 0, 0, 0.7512], ["Co", "9b", 0.1663, 0.8337, 0.5849], ["Fe", "3a", 0, 0, 0.2527], ["Fe", "9b", 0.1673, 0.8327, 0.0855], ["O", "9b", 0.0839, 0.9161, 0.1688], ["O", "9b", 0.0817, 0.9183, 0.6673], ["O", "9b", 0.2503, 0.7497, 0.5004], ["O", "9b", 0.2503, 0.7497, 0.003], ["O", "18c", 0.0002, 0.2469, 0.5017], ["O", "18c", 0.0833, 0.4162, 0.6687]], "relaxed_in": "r²SCAN+U (U = 2.3 eV on Co and 2.5 eV on Fe)", "starting_structure": "a calculated one from the Materials Project"}, "ground_state": {"method": "r²SCAN+U", "program": "dft", "energy_above_hull_meV_per_atom": 55}, "notes_on_the_results": {"notes": ["By their coarse meshes of k-points, the list's energies can be several meV off.", "The search of magnetic orders also led to another form, with space group Cm and 11.21 Å³ per atom, which is 4 meV per atom lower. That form is ferromagnetic, with moments of up to 3.47 μB within atomic spheres.", "The magnetic order is undecided, since the lowest states are too close to rank with confidence. One of them has opposed spins and no net moment, and the values are for another. The pairs that O bridges at over 140° are Fe–O–Fe at 3.82 Å (180°) and 3.84 Å (180°); Co–O–Fe at 3.82 Å (178°) and 3.84 Å (180°); and Co–O–Co at 3.82 Å (179°) and 3.84 Å (180°).", "This is the lowest state, but for one that is told of below, found from 20 collinear starts. The list's distances and energies, per Co or Fe atom, are from rougher runs with fewer k-points, on the structure relaxed from parallel spins. With the two compared states relaxed and with the full k-points, the best other state lies 1.6 meV per Co or Fe atom higher. The list leaves out further states, from +57 up.", "The best other state, which lay at +15.1 meV per Co or Fe atom in the rougher runs, has relaxed into a structure that differs from the ground state's by a strain of up to 0.7% and shifts of up to 0.17 Å. A start with parallel spins that is relaxed from there ends in another form, 4 meV per atom below the one whose results are given here. So the difference between the orders holds a change of structure, and isn't only a coupling of the spins.", "The Co and Fe ions lie on a symmetry axis and, by a rough count from the net moment, may have their d level partly filled, and no run started from a Jahn–Teller distortion that alternates from ion to ion. So r²SCAN+U could have missed a gap that needs such a distortion, or an order of the orbitals or charges.", "The electrons with a U may settle in several states, and this is the lowest that a search found in this cell.", "It is a half-metal, with its gap in the minority spin. The polarisation's average reaches an edge of that gap, so the polarisation isn't a half-metal's 100% in the other spin, and the crystal may only be near one.", "The crystal comes out as a metal with its U, which suits insulators: a U favours moments, and an order of charges or orbitals that would open a gap can be missed."]}}